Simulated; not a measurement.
{"defect": "a vacancy of O", "passivant": "Cl", "place": "2.0 Å into the amorphous HfO₂ from interface 1, monolayer WSe₂ under amorphous HfO₂", "stack": "amorphous HfO₂ on monolayer WSe₂", "series": ["the passivants of one O vacancy (at O132, a vacancy of O) in a stack of amorphous HfO₂ on monolayer WSe₂, by the passivant"], "model": "The clean cell has 210 atoms and is 13.2 × 11.4 Å in the plane. It repeats 6 Å of monolayer WSe₂ and 14 Å of amorphous HfO₂, with no vacuum. The periodic stack alternates unstrained monolayer WSe₂ with amorphous HfO₂, whose outermost O atoms are 12 Å apart, across van der Waals gaps. Two Se atoms have weak bonds, of 3.2 and 3.3 Å, to exposed Hf. The oxide's faces have 2.7 hydroxyl groups per nm². The oxide was melted and quenched alone, between flat walls, on the learned potential NEP89, and then annealed on the learned potential PET-MAD, while a restraint kept the film from polarising along the normal. This one was chosen from 8 that r²SCAN+rVV10 relaxed, by their energies, gaps, built-in fields and odd coordinations. r²SCAN+rVV10 aged it by keeping whichever of 126 local disturbances lowered it, and relaxed its atoms and its period. It is one model of many possible local structures.", "method": "Plane-wave PAW DFT in our DFT code, with waves that fade out about a cutoff of 510 eV and end at 561, the one k-point (¼, ¼, ¼) and 0.01 eV of Gaussian smearing. The meta-GGA r²SCAN and the screened hybrid HSE06 each relaxed all the atoms, at a fixed lattice. In this stack r²SCAN has rVV10 and HSE06 has D3(BJ), and the others have no dispersion. In the model that corrects for periodic images, the sheet has its bulk crystal's permittivities over one layer's spacing, and a further 0.6 Å of vacuum, with smoothed edges, parts it from the insulator on each side. That width was fitted to the far atoms' potentials in 58 charged states of such stacks with glasses, and in five with h-BN. The learned potential PET-MAD, which knows no charge, relaxed 36 starts of the bare defect and 42 with the passivant, and proposed their forms. Rough neutral single points, and then the relaxed states' orbitals, suggested which charges could be stable with the Fermi level between about -1.6 and 3.2 eV on HSE06's scale below. No charge past ±4 was tried, nor past ±2 in a cell that differs from the clean one only by an O atom or an added H. r²SCAN relaxed the likeliest forms, and any that were built by rule, with the charge +2, +1 or 0 when bare and +1 or 0 with the passivant. In each charge that the bare defect or the passivated one held, it also relaxed any new form among the lowest two that another learned potential found from those forms and 32 or more distortions. For the bare and the passivated defect that search had two rounds, whose starts and forms are counted together, repeats included. The second had more and other distortions, and handed up to twice as many forms to r²SCAN. HSE06 relaxed the lowest of them, and further starts. Each charge's lowest state was then solved again with a free spin and a search for lower electronic states. A charge counts only if it stays at the defect, and its periodic images are removed by this study's own solution of Komsa and Pasquarello's model for layered dielectrics. The single points are only of the charges that HSE06 holds. So small a cell can't show a shallow level. A layer's band edges are calculated apart, in the same functional on a k-mesh, and lined up by the potential at its inner atoms. They are the bulk material's, and lack a thin layer's confinement, though a monolayer's are those of the lone sheet. A crystal's have r²SCAN's shift from spin–orbit coupling, which nothing else has, and a glass's lie in the tails of its bands. No energy has vibrations or temperature.", "known_errors": "Against 10 measured activation energies of H₂'s reaction with dangling bonds and of the H's loss, with zero-point terms, HSE06 was 0.35 eV off on average (16% of their size). That missed our marks, but beat predicting no change between like cases. The others' mean misses were: HISS 0.36 eV (17%), r²SCAN 0.39 eV (18%). At the Si and Ge of a channel, its barriers counted from H₂ in the gas were on average 0.33 eV too low (21%), and its energies to free an H atom 0.48 eV too high (18%). Some of the measured barriers count from H₂ dissolved in the oxide, which could move that first error by 0.1 eV (6%) either way. Those are all in Si, SiGe, SiC or SiO₂, and no other material's, passivant's or step's energy was checked. r²SCAN's anharmonic X–H stretches were on average 2.6% from 12 measured ones, some of them on free surfaces. That failed our check, as it did no better between like cases than predicting no change. Against 10 measured levels of dangling bonds at Si and SiC under SiO₂, HSE06 was 0.58 eV off on average (28% of the gap). That failed our check, as it did no better between like cases than predicting no change. On Si its +1/0 levels were on average 0.31 eV too low (28%), and its 0/−1 levels 0.13 eV too high (12%). On SiC those of a C adatom over a second-layer C, which may not be the measured centre, were 2.01 eV too high (62%). Against 46 measured levels of main-group defects in bulk crystals, placed in the middle of such stacks' channels, HSE06 gave a value for 43, and was 0.13 eV off on average (7% of the gap). That missed our marks, but beat predicting no change between like cases. Against 24 measured levels of transition metals placed likewise, HSE06 was 0.18 eV off on average (13% of the gap). That passed our check. Against 9 measured levels in insulators, which are less surely assigned, HSE06 gave a value for 7, and was 0.54 eV off on average (8% of the insulator's calculated gap), mostly too low. That missed our marks, but beat predicting no change between like cases. Against 36 measured valence offsets at insulators, HSE06 was 0.73 eV off on average (36% of their size), mostly too low. That missed our marks, but beat predicting no change between like cases. HSE06's isotropic hyperfine couplings were a median of 22% from 9 measured ones. That missed our marks, but beat predicting no change between like cases. A 4×4 k-mesh moved r²SCAN's formation energies of seven defects by up to 0.03 eV (about 1%) in a stack on Si that is 12 Å wide, and a Si vacancy's by 0.18 eV (about 5%) in one of 11 Å. The search for forms had one round unless the method says two, and it can miss a lower one, above all in a glass. After one round, a harder search put some charge over 0.1 eV lower in r²SCAN in 18 of 70 random defects, by 0.55 eV on average (19% of those formation energies) and up to 1.3. After two, a third round did so in 8 of 50 others, by 0.47 eV on average (23% of those formation energies) and up to 1.0. A state with fewer than two unpaired electrons had our DFT code's light search for lower electronic states, and its standard one lowered none of 180 such states. In 139 defects, VASP's r²SCAN levels on the same structures differed by 0.02 eV on average (0.8% of the first layer's HSE06 gap). In 73 cases drawn at random, a wider search from another seed found a passivated form over 0.1 eV lower in r²SCAN for 21, by up to 3.44 eV (74% of its binding energy). In 69 cases, VASP's r²SCAN binding energy on the same structures differed by 0.03 eV on average (0.5%).", "notes": ["Bare: In HSE06's charge +2 a neighbouring O has moved into the vacant site and left its own, which makes another defect. So a level between such a charge and another joins two different defects.", "Bare: In HSE06 these atoms have left their sites in the clean stack, by up to 1.5 Å: in charge +2, O162. The energies and levels of such a charge include that rearrangement.", "Bare: No vacancy was annealed. An ionic glass can close up around an ionised one, so charge +2 may reach lower forms, which would raise its levels. In two bulk cells of amorphous IGZO, anneals gained 0.5 to 0.9 eV, though much of that may have been the glass's own ageing.", "Bare: The defect may have further levels in its own layer's wider gap, since a charge whose orbital lies in the bands of monolayer WSe₂ can't be kept on it here.", "Bare: At a level outside the gap of monolayer WSe₂, one of the two charges would in time give its carrier to those bands. It stays at the defect here, since this thin cell's gap is wider or its own atoms hold it.", "With the passivant: Other charges were tried only in r²SCAN, which gave none that HSE06 took up. This cell can't show a shallow level.", "With the passivant: The defect may have further levels in its own layer's wider gap, since a charge whose orbital lies in the bands of monolayer WSe₂ can't be kept on it here."], "conventions": "Edges, levels and orbitals count from each functional's own valence edge of monolayer WSe₂, where that layer comes nearest to the bare defect. A built-in field makes that edge vary with depth, which moves any energy that changes the charge. A binding energy is what it takes to remove the passivant, and a reaction energy is negative where passivation gives energy off. An energy at an edge or at mid-gap has the Fermi level there in monolayer WSe₂, and each defect in its lowest held charge. Atoms keep their numbers in the clean stack, added ones follow those, and z runs across the layers. Each near atom is at its periodic image nearest the defect, so a bond may cross the cell's edge. An IAO charge is an atom's charge in our DFT code's intrinsic atomic orbitals.", "band_edges_eV": {"HSE06": {"monolayer WSe₂": {"valence": 0.0, "conduction": 1.75}, "amorphous HfO₂": {"valence": -2.36, "conduction": 3.2}}, "HISS": {"monolayer WSe₂": {"valence": 0.0, "conduction": 1.82}, "amorphous HfO₂": {"conduction": 3.46}}, "TASK": {"monolayer WSe₂": {"valence": 0.0, "conduction": 1.49}}, "r²SCAN": {"monolayer WSe₂": {"valence": 0.0, "conduction": 1.41}, "amorphous HfO₂": {"valence": -1.81, "conduction": 2.61}}}, "binding_energy_eV": {"against a free Cl atom": {"with both in charge +1": {"HSE06": 5.8, "HISS": 5.34, "r²SCAN": 5.69}, "at the valence edge": {"HSE06": 3.73, "r²SCAN": 4.06}, "at mid-gap": {"HSE06": 4.6, "HISS": 4.1, "r²SCAN": 4.76}, "at the conduction edge": {"HSE06": 5.47, "HISS": 5.01, "r²SCAN": 5.47}}}, "effect on the gap of monolayer WSe₂": {"bare, it has the charge +2 across the gap, as a fixed charge or an ionised donor; with the passivant, it has the charge +1 across the gap, as a fixed charge or an ionised donor": ["HSE06", "HISS", "r²SCAN"]}, "lowest_held_charges_as_the_Fermi_level_rises_through_that_gap": {"bare": {"HSE06": ["+2"], "HISS": ["+2"], "TASK": ["+2"], "r²SCAN": ["+2"]}, "passivated": {"HSE06": ["+1"], "HISS": ["+1"], "r²SCAN": ["+1"]}}, "charge_transition_levels_eV": {"bare": {"+2/0": {"HSE06": 1.84, "HISS": 1.94, "TASK": 2.02, "r²SCAN": 1.52}, "+1/0, which are never the lowest together in HSE06": {"HSE06": 1.61, "HISS": 1.72, "TASK": 1.75, "r²SCAN": 1.39}}, "passivated": "No deep level was found."}, "agreement_of_the_functionals": {"spread_of_the_binding_energy_at_mid-gap": "0.66 eV, or 14% of HSE06's binding energy", "all_give_the_reaction_with_the_elements_one_sign": true, "all_give_one_effect_on_the_gap": true}, "bare_at_mid-gap_in_HSE06": [{"charge": "+2", "net_spin_moment_mu_B": 0, "atoms": [{"atom": "Hf94", "bonds_angstrom": {"O185": 1.943, "O150": 1.953, "O136": 1.978, "O128": 2.02, "Se7": 3.169}, "iao_charge": 1.5, "iao_charge_in_the_clean_stack": 1.53}, {"atom": "Hf73", "bonds_angstrom": {"O185": 1.991, "O193": 2.036, "O197": 2.049, "O173": 2.064, "O157": 2.073, "O162": 2.434}, "iao_charge": 1.52, "iao_charge_in_the_clean_stack": 1.49}, {"atom": "Hf87", "bonds_angstrom": {"O107": 1.928, "O110": 2.066, "O176": 2.104, "O161": 2.182, "O197": 2.205, "O157": 2.263}, "iao_charge": 1.54, "iao_charge_in_the_clean_stack": 1.54}, {"atom": "Hf51", "bonds_angstrom": {"O195": 1.921, "O174": 2.068, "O189": 2.076, "O106": 2.121, "O140": 2.278, "O139": 2.336, "O126": 2.511}, "iao_charge": 1.57, "iao_charge_in_the_clean_stack": 1.57}, {"atom": "O122", "bonds_angstrom": {"Hf68": 1.944, "Hf86": 1.951}, "bond_angles_degrees": [111.3], "iao_charge": -0.72, "iao_charge_in_the_clean_stack": -0.77}, {"atom": "Hf62", "bonds_angstrom": {"O112": 1.979, "O166": 1.983, "O183": 2.052, "O138": 2.085, "O199": 2.152}, "iao_charge": 1.62, "iao_charge_in_the_clean_stack": 1.61}, {"atom": "O178", "bonds_angstrom": {"Hf67": 2.109, "Hf95": 2.156, "Hf65": 2.177}, "bond_angles_degrees": [93.1, 93.5, 136.5], "iao_charge": -0.82, "iao_charge_in_the_clean_stack": -0.86}, {"atom": "Hf64", "bonds_angstrom": {"O162": 1.99, "O188": 2.115, "O141": 2.121, "O159": 2.18, "O193": 2.182, "O194": 2.27}, "iao_charge": 1.65, "iao_charge_in_the_clean_stack": 1.61}], "distances_across_the_defect_angstrom": {"Hf73–Hf87": 3.23, "Hf94–Hf73": 3.52, "Hf94–Hf87": 4.57}, "new_bonds_angstrom": {"Hf64–O194": 2.27, "Hf72–O199": 2.59, "Hf73–O162": 2.43, "Hf91–O163": 2.54}, "broken_bonds_angstrom": {"Hf51–O122": 3.51, "Hf62–O178": 3.16, "Hf64–O101": 2.84, "Hf64–O109": 2.98, "Hf65–O183": 2.93, "Hf68–O185": 4.14, "Hf80–O194": 3.69, "Hf86–O162": 3.92}, "largest_move_of_a_host_atom_angstrom": {"within 5 Å": 1.83, "beyond": 0.98}, "included_correction_for_periodic_images_eV": 0.18}], "passivated_in_HSE06": [{"charge": "+1", "net_spin_moment_mu_B": 0, "atoms": [{"atom": "Cl211", "bonds_angstrom": {"Hf94": 2.558, "Hf73": 2.732, "Hf87": 2.743}, "bond_angles_degrees": [73.5, 83.9, 125.0], "iao_charge": -0.29}], "new_bonds_angstrom": {"Hf73–Cl211": 2.73, "Hf87–Cl211": 2.74, "Hf94–Cl211": 2.56}, "largest_move_of_a_host_atom_angstrom": {"within 5 Å": 0.33, "beyond": 0.26}, "included_correction_for_periodic_images_eV": 0.03, "near_atoms_angstrom": {"Cl211": [0.0, 0.0, 0.0], "Hf94": [-2.5, 0.48, 0.2], "Hf73": [-0.42, -1.55, 2.21], "Hf87": [1.9, 0.74, 1.84], "O185": [-2.17, -1.4, 1.26], "O107": [2.85, 1.16, 0.22], "Se18": [0.47, -0.71, -2.97], "O197": [1.67, -1.49, 2.13], "O157": [0.11, 0.22, 3.12], "O176": [0.63, 2.44], "O136": [-2.35, 1.59, 1.83], "O150": [-2.97, 2.21, -0.53], "Se21": [-1.17, 2.16, -2.94], "Hf58": [-0.93, 3.23], "Se7": [-2.82, -0.67, -2.87], "O193": [-0.09, -3.54, 2.13], "Se33": [2.07, -2.91]}}], "higher_forms_with_the_passivant": {"charge +1": {"r²SCAN": [{"eV_higher": 0.34, "net_spin_moment_mu_B": 0, "new_bonds_angstrom": {"Hf64–O194": 2.3, "Hf72–O199": 2.41, "Hf73–O159": 2.33, "Hf73–Cl211": 2.85, "Hf74–O197": 2.2, "Hf87–Cl211": 2.76, "Hf94–Cl211": 2.53}, "broken_bonds_angstrom": {"Hf55–O110": 3.08, "Hf62–O178": 2.87, "Hf64–O159": 3.86, "Hf80–O194": 3.24, "Hf89–O175": 3.02}}]}}, "charges_tried_and_not_held_with_the_passivant": {"r²SCAN": {"0": "an electron lay in the stack's own empty states, wholly or in part"}}, "run_times": ["r²SCAN relaxation in our DFT code, 11 runs (209 to 210 atoms): 117 to 1,653 s each on 16 vCPUs (AMD EPYC, AMD EPYC 9755, Intel Xeon).", "search of the defect's forms with the learned potential PET-MAD, 4 runs (209 to 210 atoms): 126 to 274 s each on 16 vCPUs (AMD EPYC).", "r²SCAN single point with a search for lower states in our DFT code, 4 runs (209 to 210 atoms): 329 to 674 s each on 32 vCPUs (AMD EPYC, Intel Xeon).", "r²SCAN rough single points on the proposed forms in our DFT code, 5 runs (209 to 210 atoms): 168 to 420 s each on 16 vCPUs (Intel Xeon, Intel Xeon 6975P-C).", "relaxations with a learned potential, and not DFT, 8 runs (209 to 210 atoms): 3 to 19 s each on one shared H100.", "r²SCAN relaxation in our DFT code, 10 runs (209 to 210 atoms): 16 to 32 s each on one H100.", "r²SCAN single point with a search for lower states in our DFT code, 2 runs (209 to 210 atoms): 30 to 33 s each on one H100.", "HSE06 relaxation in our DFT code (210 atoms): 37 s on one H200.", "HSE06 single point with a search for lower states in our DFT code (210 atoms): 66 s on one H200.", "HSE06 relaxation in our DFT code, 4 runs (209 to 210 atoms): 27 to 60 s each on one H100.", "HSE06 single point with a search for lower states in our DFT code, 4 runs (209 to 210 atoms): 64 to 82 s each on one H100.", "HISS single point with a search for lower states in our DFT code, 4 runs (209 to 210 atoms): 83 to 99 s each on one H100.", "HISS single point with a search for lower states in our DFT code (210 atoms): 122 s on one H200.", "TASK single point with a search for lower states in our DFT code, 3 runs (209 atoms): 24 to 40 s each on one H100.", "TASK single point with a search for lower states in our DFT code (210 atoms): 364 s on 32 vCPUs (AMD EPYC)."]}